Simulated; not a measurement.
{"formula": "CsRbSe", "space_group": "Pnma", "property": "effective masses", "method": {"name": "r²SCAN+rVV10 without spin–orbit coupling or phonons, as the bare bands' conductivity masses, averaged over each edge's carriers at 300 K", "program": "The DFT code and BoltzTraP2 26.3.1", "known_error": "In our tests against HSE06 with spin–orbit coupling, r²SCAN's mean masses were 8% off for the electrons of 12 semiconductors and 13% off for the holes of nine, which were mostly too light."}, "notes": ["A carrier's mass is the harmonic mean over directions.", "The distance to the next band is the least at one k-point, among the states within 0.1 eV of the edge.", "The remaining notes are on the crystal's structure and ground state.", "The gap in r²SCAN+rVV10 is typically 20 to 30% too narrow, by our tests."], "values": {"electron_mass_mₑ": 0.29, "electron_masses_by_direction_mₑ": {"along a": 0.28, "along c": 0.28, "along b": 0.3}, "electron_density_of_states_mass_mₑ": 0.28, "effective_density_of_conduction_states_at_300_K_per_cm3": 3.8e+18, "conduction_bottom_at": "Γ", "distance_to_the_next_conduction_band_eV": 0.62, "hole_mass_mₑ": 2.4, "hole_masses_by_direction_mₑ": {"along b": 1.5, "along a": 3.4, "along c": 3.5}, "hole_density_of_states_mass_mₑ": 2.6, "effective_density_of_valence_states_at_300_K_per_cm3": 1.1e+20, "valence_top_at": "Γ", "distance_to_the_next_valence_band_eV": 0.0}, "structure": {"cell": {"a": 8.696, "b": 5.418, "c": 10.205}, "sites": [["Cs", "4c", 0.0222, 0.25, 0.1843], ["Rb", "4c", 0.1525, 0.25, 0.5762], ["Se", "4c", 0.261, 0.25, 0.8933]], "relaxed_in": "r²SCAN+rVV10", "starting_structure": "a calculated one from the Alexandria database"}, "ground_state": {"method": "r²SCAN+rVV10", "program": "dft", "energy_above_hull_meV_per_atom": 0, "magnetic_order": "none"}, "run_times": {"this_property": ["r²SCAN+rVV10 single point with band energies, 6 runs (12 atoms, 24 k-points): from 9 s (bands at 28 k-points) to 23 s (bands at 320 k-points) on 16 vCPUs (AMD EPYC), summing to 99 s.", "BoltzTraP2, band interpolation and Boltzmann transport (12 atoms, 11 bands, 498 irreducible k-points): 12 s on 4 vCPUs (Intel Xeon).", "Together these used 27 vCPU-minutes."]}}